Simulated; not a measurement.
{"material": "amorphous Ti₅₁Te₄₉ oxide", "nominal_atomic_percent": {"O": 66.67, "Te": 16.33, "Ti": 17.0}, "how_its_cells_were_made": "The learned potential PET-MAD-S 1.6 cooled 6 melts of about 100 atoms (starting temperature 3000 to 3300 K) at 65 to 73 K/ps, with its pressure corrected to DFT's, to 45% of their starting temperature, and then to 300 K in a few ps. VASP, in r²SCAN+rVV10 without spin, then relaxed each glass's atoms and volume at 0 K. Springs kept the hot anions from pairing. So fast a quench leaves more disorder than a real glass has, and the composition may really crystallise or unmix.", "cells": 6, "density": {"method": "The volume that VASP's r²SCAN+rVV10 gave after the learned potential's quench.", "known_error": "It was 4% from the measured density (root mean square) in 45 oxide glasses and dense films.", "g_per_cm3": 4.78}, "thermal_conductivity": {"method": "Calculated by the harmonic theory of Allen and Feldman, in r²SCAN+rVV10 without spin, by our plane-wave PAW DFT code. That relaxed each cell's atoms again at its volume, to 0.003 eV/Å, and found its force constants by perturbation theory, at 500 eV and Γ. They were interpolated to 4×4×4 wavevectors, with the long-ranged forces of the Born charges. A mode's diffusivity sums its couplings to the others by the heat flux, and we gave that sum's delta function a Gaussian's standard deviation of 1 to 1.1 meV, which is four spacings of the lower half of the modes. The modes have Bose–Einstein statistics, and the structure is frozen at every temperature. Anharmonicity, the long free paths of sound waves, any electrons' heat and a film's interfaces are left out.", "known_error": "It usually reads low, and it failed its check on films. For about 55 bulk oxide glasses at room temperature, it gave a median 0.8 of the measured value, and 0.65 to 1.1 for eight in ten. About a quarter of those were measured as diffusivities, which we multiplied by our own heat capacities. For 19 oxide and nitride films the median was 0.8 too, but that range was 0.5 to 1.6, and it predicted the changes between one laboratory's films no better than assuming none. In–Zn and In–Ga–Zn oxides read 0.45 to 0.75, and no oxide of Hf or Zr could be checked. Other temperatures are nearly unchecked, and the cold values can be much lower still, as Si₃N₄'s was at 100 K.", "numerical_tests": "In tests on three to fourteen oxide cells each, other k-points, a higher cutoff or HSE06 moved the value at 300 K by under 2%. Twice the atoms moved Al₂O₃'s by 2%, and SiO₂'s by −1 ± 8%. VASP's force constants, with our own sum, agreed within 3% in two cells.", "cautions": ["Some of these results are doubtful; see the notes after them."], "at_300_k_w_per_m_k": 0.718, "its_standard_error_over_the_cells": 0.02, "by_cell_at_300_k_w_per_m_k": {"1": 0.788, "2": 0.678, "3": 0.762, "4": 0.684, "5": 0.678, "6": 0.717}, "thermal_diffusivity_at_300_k_mm2_per_s": 0.316, "by_temperature_w_per_m_k": {"100 K": 0.354, "150 K": 0.491, "200 K": 0.592, "250 K": 0.665, "300 K": 0.718, "400 K": 0.786, "500 K": 0.825, "600 K": 0.849}, "notes_on_the_results": {"cautions": ["In cell 3, some interpolated modes away from Γ are imaginary, and are left out."]}}, "minimum_thermal_conductivity": {"method": "Cahill and Pohl's formula, for comparison, with the speeds of sound from Voigt's averages of VASP's r²SCAN+rVV10 elastic constants. For those a learned potential proposed how the ions follow a strain.", "known_error": "For about 75 oxides and nitrides, the value at 300 K was a median 1.0 times the measured one, and 0.7 to 1.6 for eight in ten. Such cells' Young's moduli average about a fifth under the measured ones, so the speeds are probably a tenth low.", "longitudinal_and_transverse_speeds_km_per_s": [4.25, 2.42], "at_300_k_w_per_m_k": 0.81, "at_high_temperature_w_per_m_k": 0.88}, "thermodynamics": {"method": "Our harmonic sums over the same r²SCAN+rVV10 modes of our DFT code, at constant volume.", "known_error": "They weren't checked against measurements. They leave out anharmonicity, expansion, the glass transition and the configurational entropy.", "heat_capacity_j_per_g_k": {"100 K": 0.203, "150 K": 0.301, "200 K": 0.376, "250 K": 0.433, "300 K": 0.475, "400 K": 0.529, "500 K": 0.56, "600 K": 0.579}, "vibrational_entropy_at_300_k_j_per_k_and_mole_of_atoms": 20.6, "zero_point_energy_mev_per_atom": 68.4}, "vibrations": {"method": "Our sums over the same harmonic r²SCAN+rVV10 modes and Allen–Feldman diffusivities of our DFT code, with the cells pooled. A participation ratio is 1 where all atoms share a mode's energy equally.", "known_error": "They weren't checked against measurements. In four cells of various glasses, VASP's wavenumbers agreed within about 5 cm⁻¹ (root mean square). So small a cell describes the lowest band poorly, and overstates a localised mode's participation ratio.", "columns": ["per cent of the modes", "their mean diffusivity in mm²/s", "per cent of the conductivity at 300 K", "their mean participation ratio at Γ", "per cent of the infrared intensity at Γ, by the Born charges of every cell"], "by_wavenumber_per_cm": {"0 to 50": [2.6, 0.644, 7.1, 0.2, 0.2], "50 to 100": [8.3, 0.407, 14.0, 0.25, 0.9], "100 to 150": [8.7, 0.336, 11.9, 0.35, 2.2], "150 to 200": [8.6, 0.317, 10.8, 0.43, 3.7], "200 to 250": [8.8, 0.325, 10.9, 0.43, 5.8], "250 to 300": [8.7, 0.318, 10.1, 0.43, 8.2], "300 to 350": [7.5, 0.299, 7.7, 0.4, 8.4], "350 to 400": [7.2, 0.276, 6.4, 0.36, 8.1], "400 to 450": [6.1, 0.239, 4.4, 0.34, 8.0], "450 to 500": [5.6, 0.227, 3.5, 0.29, 9.4], "500 to 550": [4.6, 0.236, 2.8, 0.25, 8.5], "550 to 600": [4.2, 0.243, 2.3, 0.22, 10.0], "600 to 650": [4.7, 0.235, 2.3, 0.23, 8.6], "650 to 700": [3.4, 0.237, 1.5, 0.24, 6.3], "700 to 750": [2.9, 0.306, 1.5, 0.21, 3.9], "750 to 800": [3.1, 0.296, 1.4, 0.21, 3.4], "800 to 850": [2.4, 0.278, 0.9, 0.16, 1.9], "850 to 900": [1.8, 0.24, 0.5, 0.12, 2.0], "900 to 950": [0.6, 0.123, 0.1, 0.07, 0.3]}}, "dielectric_response": {"method": "Perturbation theory in r²SCAN+rVV10 by our DFT code, on a shifted 2×2×2 mesh, with the ions' part from the harmonic modes at Γ. One soft mode can dominate that part in a cell, so these are medians over every cell.", "known_error": "These weren't themselves checked against measurements. In 356 oxide cells both constants were a median 2% above those of a method in VASP, whose static constant erred by about 25% against measured oxides. That one was 1.6 to 1.8 times too high for five of nine films with much La or Zr, and only 0.4 to 0.6 of the four highest measured constants, those of Nb₂O₅, SrTa₂O₆, LaLuO₃ and a bismuth borate.", "electronic_dielectric_constant": 4.93, "static_dielectric_constant": 23.6, "mean_born_charges_e": {"O": -2.43, "Te": 4.42, "Ti": 5.33}}, "run_times": ["r²SCAN+rVV10 relaxation, perturbation theory with a field and Allen–Feldman sums in our DFT code, 6 runs (99 to 102 atoms): 611 to 715 s each on 16 vCPUs (AMD EPYC)."]}